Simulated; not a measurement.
{"formula": "Sr2Cu(PO4)2", "space_group": "C2/m", "property": "relaxed structure and formation energy", "method": {"name": "r²SCAN", "program": "dft", "known_error": "On oxides and halides in our tests, it missed measured formation enthalpies by 0.07 eV per atom and volumes by 1% on average. Its competing phases and elements may have used any of our builds. Put on one zero, their energies agreed within 0.13 meV per atom in nine of ten, but about one magnetic run in fifty ended in another state."}, "notes": ["The hull is built from a list of measured and predicted phases of these elements, in the same method. Most of those were relaxed by a learned potential and then loosely by DFT, which in a few left the potential's cell as it was.", "In our tests the cohesive energies of 22 transition metals missed by 0.4 eV per atom on average, and a compound carries its elements' errors in proportion.", "A label such as O1 counts that element's sites, in the structure's order.", "The formation energy is relative to fcc Sr (ferromagnetic in r²SCAN, unlike the real metal; the moments lower that metal by about 8 meV per Sr atom), fcc Cu, black P (measured enthalpies usually start from red P or else from white P, which lies higher) and O₂ molecules.", "Our list of phases has no other structure of this formula, so none was compared.", "Its gap is called direct or indirect in the zone of the magnetic cell, which is twice as large as the crystal's primitive cell and folds its bands.", "r²SCAN can choose the wrong magnetic order, or give one to a crystal that really has none."], "caution": "Some of these results are doubtful; see the notes after them.", "structure": {"cell": {"a": 11.536, "b": 5.079, "c": 6.578, "beta": 106.5}, "sites": [["Sr", "4i", 0.3286, 0, 0.2839], ["Cu", "2a", 0, 0, 0], ["P", "4i", 0.3577, 0, 0.7914], ["O", "4i", 0.229, 0, 0.64], ["O", "4i", 0.4511, 0, 0.6696], ["O", "8j", 0.13, 0.2548, 0.0608]], "relaxed_in": "r²SCAN", "before_relaxation": {"source": "a calculated one from the Open Quantum Materials Database", "space_group": "P-1", "cell": {"a": 4.989, "b": 6.028, "c": 6.617, "alpha": 75.33, "beta": 88.01, "gamma": 69.59}, "sites": [["Sr", "2i", 0.3071, 0.339, 0.2996], ["Cu", "1a", 0, 0, 0], ["P", "2i", 0.3569, 0.2813, 0.7925], ["O", "2i", 0.1468, 0.2588, 0.9716], ["O", "2i", 0.235, 0.5397, 0.6398], ["O", "2i", 0.361, 0.7358, 0.0987], ["O", "2i", 0.3941, 0.0857, 0.6747]]}}, "values": {"formation_energy_eV_per_atom": -2.686, "energy_above_hull_meV_per_atom": 0, "cohesive_energy_eV_per_atom": 5.53, "band_gap_eV": 1.88, "gap_is_direct": false, "least_direct_gap_eV": 1.95, "density_g_per_cm3": 3.85, "volume_Å3_per_atom": 14.21, "magnetic_order": "antiferromagnetic", "kind_of_order_is_decided_in_this_method": true, "net_moment_μB_per_formula_unit": 0.0, "dimensions_of_bonding": 3, "is_polar": false, "nearest_neighbours_Å": {"P–O": 1.51, "Cu–O": 1.93, "Sr–O": 2.47}, "neighbours": {"Sr": "9 O at 2.47 to 2.89 Å", "Cu": "4 O at 1.93 Å [CuO₄ square, angles 84 to 96°]", "P": "4 O (1 at 1.51, 1 at 1.53 and 2 at 1.56 Å)", "O1": "1 P at 1.53 Å and 3 Sr (2 at 2.71 and 1 at 2.89 Å)", "O2": "1 P at 1.51 Å and 2 Sr at 2.47 and 2.53 Å", "O3": "1 P at 1.56 Å, 1 Cu at 1.93 Å (P–O–Cu 126°) and 2 Sr at 2.68 and 2.74 Å"}, "shortest_distances_of_other_pairs_Å": {"Sr–Cu": 3.72}, "lowest_mixture_of_other_formulas": [{"formula": "Sr2P2O7", "space_group": "Pnma", "share_of_atoms": 0.846, "formation_energy_eV_per_atom": -3.023, "structure_is_from": "the Materials Project"}, {"formula": "CuO", "space_group": "C2/c", "share_of_atoms": 0.154, "formation_energy_eV_per_atom": -0.771, "structure_is_from": "the Materials Project"}], "energy_above_that_mixture_meV_per_atom": -9}, "measured": ["The measured Néel temperature is 0.085 K (quoted by Salunke et al., arXiv:0709.2228, 2007)."], "notes_on_the_results": {"notes": ["DFT reaches this structure both by itself and after a learned potential has taken the relaxation's first steps. No distortion of lower symmetry was looked for, except any that an order of spins or orbitals brings, so the crystal may be unstable against one.", "The crystal's relaxation began in space group P-1 with 13 atoms in the primitive cell, and ended within 0.03 Å of the higher symmetry of space group C2/m.", "Through its 9 O, Sr shares edges with 5 Sr, 1 Cu and 4 P, and corners with 2 Sr, 2 Cu and 1 P. Through its 4 O, Cu shares edges with 2 Sr, and corners with 4 Sr and 4 P. Through its 4 O, P shares edges with 4 Sr, and corners with 1 Sr and 2 Cu.", "The relaxed crystal is itself among the listed phases, one from the Materials Project, and the Materials Project or the COD lists a sample in that entry's space group, which needn't be the relaxed crystal's.", "Without a U, the gap in r²SCAN of a compound with moments on an open d shell can be several times too narrow."]}, "run_times": {"relaxation_and_ground_state": ["The learned potential PET-MAD, first guess at the structure, which DFT may not use (13 atoms): 15 s on 4 vCPUs (AMD EPYC).", "r²SCAN single point, 4 runs (13 atoms, 60 k-points): from 9 s (light settings) to 16 s (spin-polarised, light settings) on 4 vCPUs (AMD EPYC), summing to 56 s.", "r²SCAN single point, 8 runs (spin-polarised): from 7 s (13 atoms, 64 k-points, light settings) to 28 s (26 atoms, 108 k-points) on 16 vCPUs (AMD EPYC), summing to 85 s.", "r²SCAN relaxation, 5 runs (spin-polarised): from 10 s (13 atoms, 36 k-points, 6 steps) to 27 s (26 atoms, 32 k-points, 7 steps) on 16 vCPUs (AMD EPYC), summing to 1.7 min.", "r²SCAN single point with band energies, 2 runs (26 atoms, 108 k-points, spin-polarised): 51 s (bands at 133 k-points) and 51 s (bands at 98 k-points) on 16 vCPUs (AMD EPYC).", "Together these used 82 vCPU-minutes."]}}